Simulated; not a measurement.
{"formula": "KZn2(BO3)Cl2", "space_group": "R32", "property": "relaxed structure and formation energy", "method": {"name": "r²SCAN", "program": "dft", "known_error": "On oxides and halides in our tests, it missed measured formation enthalpies by 0.07 eV per atom and volumes by 1% on average. Its competing phases and elements may have used one too. Put on one zero, their energies agreed within 0.13 meV per atom in nine of ten, but about one magnetic run in fifty ended in another state."}, "notes": ["A learned potential took the relaxation's first steps, and DFT finished it. No distortion of lower symmetry was looked for, except any that an order of spins or orbitals brings, so the crystal may be unstable against one.", "The hull is built from a list of measured and predicted phases of these elements, in the same method. Most of those were relaxed by a learned potential and then loosely by DFT, which in a few left the potential's cell as it was.", "The formation energy is relative to bcc K, hcp Zn, α-rhombohedral B, O₂ molecules and Cl₂ molecules.", "Our list of phases has no other structure of this formula, so none was compared.", "The gap in r²SCAN is typically 20 to 30% too narrow, by our tests."], "values": {"formation_energy_eV_per_atom": -2.043, "energy_above_hull_meV_per_atom": 0, "cohesive_energy_eV_per_atom": 4.39, "band_gap_eV": 4.35, "gap_is_direct": false, "least_direct_gap_eV": 4.76, "density_g_per_cm3": 2.67, "volume_Å3_per_atom": 20.72, "magnetic_order": "none", "dimensions_of_bonding": 3, "is_polar": false, "nearest_neighbours_Å": {"B–O": 1.37, "Zn–O": 1.95, "Zn–Cl": 2.25, "K–Cl": 3.19}, "neighbours": {"K": "6 Cl at 3.19 Å [KCl₆ octahedron, angles 78 to 102°]", "Zn": "3 O at 1.95 Å and 1 Cl at 2.25 Å [ZnO₃Cl tetrahedron]", "B": "3 O at 1.37 Å", "O": "1 B at 1.37 Å and 2 Zn at 1.95 Å", "Cl": "1 Zn at 2.25 Å and 3 K at 3.19 Å"}, "shortest_distances_of_other_pairs_Å": {"Zn–Zn": 3.21}, "lowest_mixture_of_other_formulas": [{"formula": "Zn4B6O13", "space_group": "I-43m", "share_of_atoms": 0.426, "formation_energy_eV_per_atom": -2.308, "structure_is_from": "the Materials Project"}, {"formula": "K2ZnCl4", "space_group": "Pna2_1", "share_of_atoms": 0.389, "formation_energy_eV_per_atom": -1.921}, {"formula": "ZnO", "space_group": "P6_3mc", "share_of_atoms": 0.185, "formation_energy_eV_per_atom": -1.636, "structure_is_from": "the Materials Project"}], "energy_above_that_mixture_meV_per_atom": -10}, "measured": ["Measured: optical gap 6.42 eV (UV absorption edge).", "Measured: optical gap 6.39 eV (UV absorption)."], "structure": {"cell": {"a": 4.948, "c": 26.383}, "sites": [["K", "3a", 0, 0, 0], ["Zn", "6c", 0, 0, 0.1944], ["B", "3b", 0, 0, 0.5], ["O", "9e", 0.2774, 0, 0.5], ["Cl", "6c", 0, 0, 0.2798]], "relaxed_in": "r²SCAN", "before_relaxation": {"source": "a calculated one from the Materials Project", "space_group": "R32", "cell": {"a": 5.004, "c": 27.194}, "sites": [["K", "3a", 0, 0, 0], ["Zn", "6c", 0, 0, 0.1943], ["B", "3b", 0, 0, 0.5], ["O", "9e", 0.2767, 0, 0.5], ["Cl", "6c", 0, 0, 0.278]]}}, "notes_on_the_results": {"notes": ["Through its 3 O and 1 Cl, Zn shares corners with 3 Zn (Zn–O–Zn 111°) and 3 B. Through its 3 O, B shares corners with 6 Zn. That count leaves out K.", "The relaxed crystal is itself among the listed phases, one from the Materials Project, and the Materials Project or the COD lists a sample in its space group.", "No moments survive from a start with parallel spins.", "The band gap is indirect, from a point near k = (0.33, 0.33, 0.5) to Γ. The least direct gap lies at Γ. Here k is in the reciprocal axes of the conventional cell."]}, "run_times": {"relaxation_and_ground_state": ["r²SCAN single point, 2 runs (9 atoms): 6 s (50 k-points, spin-polarised) and 12 s (242 k-points) on 4 vCPUs (AMD EPYC).", "r²SCAN relaxation (9 atoms, 50 k-points, 5 steps): 12 s on 4 vCPUs (AMD EPYC).", "r²SCAN single point with band energies, 2 runs (9 atoms, 50 k-points): 9 s (bands at 14 k-points) and 11 s (bands at 57 k-points) on 4 vCPUs (AMD EPYC).", "Together these used 3.3 vCPU-minutes."]}}